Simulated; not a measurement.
{"formula": "RhPd2PtSn2", "space_group": "Pmc2_1", "property": "orbital make-up of the electronic states", "method": {"name": "r²SCAN, with Löwdin's projections of the states", "program": "our DFT code", "known_error": "In our tests on 61 crystals, our DFT code and VASP agreed within 0.05 eV on a centre and 1 point on a share nine times in ten, but another choice of orbitals often changes a share by 10 to 60% of itself, and typically moves a centre by 0.1 eV, or by 0.3 for an early metal's d and 0.7 for a metal's p."}, "notes": ["Our DFT code projects the states on free atoms' orbitals, made orthogonal by Löwdin's method, and our own script averages over energy, so counts and shares are approximate.", "A shell's centre is the mean energy of the middle 80% of its filled states, over all its element's atoms, and its marks are the means around their 10% and 90% points. Its count includes its share of the bonds, so a formally empty shell has one too.", "Energies are from the Fermi level, and states are counted down to −12 eV, or −17 for Sn 5s and Sn 5p. A shell may have gaps between its marks, so its centre is a mean and needn't be a level. Weight in a distant band can pull a mark far out, and the centre too.", "Densities of states are of both spins, and are converged to about 5%, except beside narrow peaks and in dips. Those at the Fermi level are averaged over about 0.1 eV, so beside a steep edge they take in its tail.", "The rest of the states lies in shells that aren't named, such as most elements' outer s, or in no orbital, as between the atoms. Most metals' empty p shells aren't projected on, so their neighbours' counts and shares take in part of that weight.", "These states are calculated without spin–orbit coupling, which would split Pt 5d and Sn 5p."], "structure": {"cell": {"a": 4.203, "b": 8.221, "c": 5.779}, "sites": [["Rh", "2a", 0, 0.0437, 0], ["Pd", "2a", 0, 0.3164, 0.3943], ["Pd", "2b", 0.5, 0.4608, 0.1172], ["Pt", "2b", 0.5, 0.1833, 0.7086], ["Sn", "2a", 0, 0.3553, 0.8588], ["Sn", "2b", 0.5, 0.137, 0.2523]], "relaxed_in": "r²SCAN", "starting_structure": "a calculated one from the Alexandria database"}, "values": {"filled_shells": {"Rh 4d": {"electrons_per_atom": 8.5, "centre_eV": -2.22, "lower_mark_eV": -4.6, "upper_mark_eV": -0.7}, "Pd 4d": {"electrons_per_atom": 9.4, "centre_eV": -3.19, "lower_mark_eV": -5.1, "upper_mark_eV": -1.5}, "Pt 5d": {"electrons_per_atom": 9.1, "centre_eV": -3.58, "lower_mark_eV": -5.5, "upper_mark_eV": -1.5}, "Sn 5s": {"electrons_per_atom": 1.3, "centre_eV": -8.45, "lower_mark_eV": -10.1, "upper_mark_eV": -2.8}, "Sn 5p": {"electrons_per_atom": 2.6, "centre_eV": -4.3, "lower_mark_eV": -6.7, "upper_mark_eV": -1.1}}, "states_at_the_fermi_level_per_eV_per_atom": 0.23, "mean_states_per_eV_per_atom_in_ranges_from_the_fermi_level": {"−1.5 to 0 eV": 0.69, "−0.3 to 0 eV": 0.33, "0 to 0.3 eV": 0.22, "0 to 1.5 eV": 0.35}, "shares_at_the_fermi_level_percent": {"Rh 4d": 34, "Sn 5p": 24, "Pd 4d": 18, "Pt 5d": 12, "Sn 5s": 4, "the rest": 8}, "states_at_the_fermi_level_per_eV_per_atom_of_its_element": {"Rh 4d": 0.46, "Pd 4d": 0.12, "Pt 5d": 0.17, "Sn 5s": 0.026, "Sn 5p": 0.17}}, "ground_state": {"method": "r²SCAN", "program": "our DFT code", "energy_above_hull_meV_per_atom": 17, "magnetic_order": "none"}, "notes_on_the_results": {"notes": ["Within 1.5 eV of the Fermi level the density of states, per eV and atom and averaged over about 0.1 eV, is highest (1.24) at the lower end of that range. Within 1.5 eV of the Fermi level it is lowest (0.20) at +0.10 eV."]}, "run_times": {"this_property": ["Our DFT code, r²SCAN single point with density of states (12 atoms, 270 k-points, 1,536-point k-mesh for the density of states): 67 s on 16 vCPUs (AMD EPYC)."]}}